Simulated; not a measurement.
{"material": "Ca(001) on W-ended WC(0001) (tungsten carbide structure)", "family": "metal films on conducting carbides and nitrides", "design": {"metal": "Ca(001)", "substrate": "WC(0001):W"}, "interface": "Ca(001) on W-ended WC(0001) (tungsten carbide structure)", "metal_structure": "fcc", "model": "A clean film on a clean face, at 0 K. It is strained to a common cell with at least six of its atoms to a layer, and never to a smaller one or a multiple of that, even where the two lattices match, so it usually meets the face at many different sites. The work of adhesion is the work to part them, or twice the metal's surface energy if that is less. The contact angle follows from it by the Young–Dupré equation.", "method": "r²SCAN+rVV10 with PAW at 450 eV, in the DFT code. The learned potential PET-MAD searched for the face's reconstruction and the film's placing, and DFT relaxed the lowest that it found, with the ceramic's lower half held and the film's outer layers rigid. There is no dipole correction. Each material's crystal and surface energy, and an insulator's band edges, were calculated once beforehand, and aren't among this design's timed runs.", "check_against_measurements": {"summary": "The work of adhesion was compared with published wetting, mostly read at second hand (Samsonov 1980, Xiao 1996, Nicholas 1998, Frage 2002, and others). Nearly all is of liquid drops, whose works were divided by 0.78, the median ratio of the liquids' measured tensions to the calculated surface energies. Only six pairs on these crystals were scored, too few for a verdict. Changes between Ag, Cu, Co and Ni on TiN were 0.89 J/m² off, against 1.68 for predicting none. The one change of substrate was 2.7 J/m² off, against a single doubtful angle for Co on ZrN, so the least change is supported only for a change of metal. On TiN and TiC, Ag, Cu, Co and Sn came out 0.5 to 1.2 J/m² too high. Pairs that reacted in the laboratory or were disputed were left out, though some are allowed here, such as Co on TiC. The angle was not scored, and the height is unchecked. Those six are all on the rock salt structure. Two that were found later, Cu on Mo₂C and Ag on Ti₂SnC, were missed by 0.1 and 0.2 J/m². The second was calculated to wet fully, so its value is just twice silver's surface energy. The other structures are unchecked, as are films of Sb, Bi and compounds.", "properties": {"work of adhesion": {"bar": "missed, with an error in a change of 1.30 J/m² where at most 0.45 was allowed, on 4 independent changes where 8 were needed", "least_change_taken_as_resolved": "1.5 J/m²"}}}, "work_of_adhesion_J_per_m2": 1.1, "work_to_part_J_per_m2": 1.96, "work_to_part_before_sides_relax_J_per_m2": 2.02, "work_to_part_by_PET_MAD_J_per_m2": 2.03, "given_back_as_sides_relax_J_per_m2": {"film": 0.03, "ceramic": 0.03}, "contact_angle_degrees": 0, "metal_surface_energy_J_per_m2": 0.55, "ceramic_surface_energy_mean_of_both_faces_J_per_m2": 5.39, "first_layer_above_highest_ceramic_atom_angstrom": 2.8, "first_layer_to_nearest_ceramic_atom": {"Ca–W": {"least_angstrom": 2.92, "mean_angstrom": 3.07, "film_atoms": 7, "film_atoms_near_the_least": 7, "near_means_within_angstrom": 0.35}, "Ca–C": {"least_angstrom": 4.22, "mean_angstrom": 4.34, "film_atoms": 7, "film_atoms_near_the_least": 7, "near_means_within_angstrom": 0.35}}, "in_the_top_angstrom_of_a_cell_of_the_bare_face": "1 W", "area_angstrom2": 109.8, "film_principal_strains": [0.0289, -0.0099], "angle_as_laid_between_film_shortest_in_plane_bond_and_face_shortest_repeat_degrees": 5.2, "k_mesh": [3, 2, 1], "structure_relaxed_by_PET_MAD": {"cell_angstrom": [[-8.72, 0.0, 0.0], [-1.453, -12.586, 0.0], [0.0, 0.0, 29.079]], "elements": ["W", "W", "W", "W", "W", "W", "W", "W", "W", "W", "W", "W", "W", "W", "W", "C", "C", "C", "C", "C", "C", "C", "C", "C", "C", "C", "C", "C", "C", "C", "W", "W", "W", "W", "W", "W", "W", "W", "W", "W", "W", "W", "W", "W", "W", "C", "C", "C", "C", "C", "C", "C", "C", "C", "C", "C", "C", "C", "C", "C", "W", "W", "W", "W", "W", "W", "W", "W", "W", "W", "W", "W", "W", "W", "W", "C", "C", "C", "C", "C", "C", "C", "C", "C", "C", "C", "C", "C", "C", "C", "Ca", "Ca", "Ca", "Ca", "Ca", "Ca", "Ca", "Ca", "Ca", "Ca", "Ca", "Ca", "Ca", "Ca", "Ca", "Ca", "Ca", "Ca", "Ca", "Ca", "Ca", "Ca", "Ca", "Ca", "Ca", "Ca", "Ca", "Ca"], "positions_angstrom": [[-8.727, -5.038, 12.294], [-7.295, -2.504, 12.251], [-7.287, -12.602, 12.25], [-8.686, -10.059, 12.269], [-7.242, -7.57, 12.27], [-5.811, -5.039, 12.306], [-4.357, -2.519, 12.318], [-4.364, -12.585, 12.295], [-5.798, -10.083, 12.287], [-4.349, -7.526, 12.251], [-2.903, -5.038, 12.204], [-1.46, -2.549, 12.263], [-1.446, -12.58, 12.295], [-2.916, -10.059, 12.291], [-1.451, -7.549, 12.313], [-8.718, -6.715, 10.905], [-7.263, -4.2, 10.903], [-5.81, -1.691, 10.894], [-8.727, -11.743, 10.888], [-7.258, -9.232, 10.883], [-5.812, -6.704, 10.888], [-4.376, -4.184, 10.892], [-2.912, -1.68, 10.902], [-5.817, -11.754, 10.894], [-4.36, -9.228, 10.893], [-2.893, -6.726, 10.879], [-1.44, -4.197, 10.876], [-8.735, -1.671, 10.887], [-2.906, -11.748, 10.904], [-1.45, -9.23, 10.906], [-8.716, -5.038, 9.473], [-7.268, -2.519, 9.473], [-5.814, -0.001, 9.471], [-8.721, -10.068, 9.473], [-7.266, -7.55, 9.474], [-5.816, -5.031, 9.474], [-4.362, -2.517, 9.476], [-2.907, -0.001, 9.479], [-5.811, -10.071, 9.472], [-4.359, -7.554, 9.468], [-2.907, -5.034, 9.464], [-1.456, -2.514, 9.469], [-0.004, 0.003, 9.474], [-2.906, -10.069, 9.48], [-1.449, -7.555, 9.476], [-8.72, -6.713, 8.089], [-7.267, -4.196, 8.089], [-5.813, -1.678, 8.089], [-8.72, -11.747, 8.089], [-7.267, -9.23, 8.089], [-5.813, -6.713, 8.089], [-4.36, -4.196, 8.089], [-2.907, -1.678, 8.089], [-5.813, -11.747, 8.089], [-4.36, -9.23, 8.089], [-2.907, -6.713, 8.089], [-1.453, -4.196, 8.089], [-8.72, -1.678, 8.089], [-2.907, -11.747, 8.089], [-1.453, -9.23, 8.089], [-8.723, -5.033, 6.59], [-7.27, -2.516, 6.59], [-7.27, -12.585, 6.59], [-8.723, -10.068, 6.59], [-7.27, -7.551, 6.59], [-5.817, -5.033, 6.59], [-4.363, -2.516, 6.59], [-4.363, -12.585, 6.59], [-5.817, -10.068, 6.59], [-4.363, -7.551, 6.59], [-2.91, -5.033, 6.59], [-1.457, -2.516, 6.59], [-1.457, -12.585, 6.59], [-2.91, -10.068, 6.59], [-1.457, -7.551, 6.59], [-8.727, -6.712, 5.5], [-7.273, -4.195, 5.5], [-5.82, -1.677, 5.5], [-8.727, -11.746, 5.5], [-7.273, -9.229, 5.5], [-5.82, -6.712, 5.5], [-4.367, -4.195, 5.5], [-2.913, -1.677, 5.5], [-5.82, -11.746, 5.5], [-4.367, -9.229, 5.5], [-2.913, -6.712, 5.5], [-1.46, -4.195, 5.5], [-8.727, -1.677, 5.5], [-2.913, -11.746, 5.5], [-1.46, -9.229, 5.5], [-10.112, -1.25, 15.015], [-11.731, -4.937, 15.023], [-13.469, -8.568, 15.036], [-15.085, -12.071, 15.038], [-15.24, -3.15, 15.042], [-8.249, -6.744, 15.051], [-9.963, -10.351, 15.036], [-7.523, -0.427, 18.026], [-9.179, -4.021, 18.013], [-10.851, -7.616, 18.022], [-12.516, -11.21, 18.026], [-12.703, -2.225, 18.011], [-14.363, -5.817, 18.015], [-16.045, -9.417, 18.028], [-10.121, -1.325, 20.805], [-11.782, -4.921, 20.805], [-13.443, -8.517, 20.805], [-15.104, -12.113, 20.805], [-15.312, -3.123, 20.805], [-8.252, -6.719, 20.805], [-9.913, -10.315, 20.805], [-7.526, -0.426, 23.579], [-9.187, -4.022, 23.579], [-10.848, -7.618, 23.579], [-12.509, -11.214, 23.579], [-12.716, -2.224, 23.579], [-14.377, -5.82, 23.579], [-16.038, -9.416, 23.579]]}, "structure_relaxed_by_DFT": {"cell_angstrom": [[-8.72, 0.0, 0.0], [-1.453, -12.586, 0.0], [0.0, 0.0, 29.079]], "elements": ["W", "W", "W", "W", "W", "W", "W", "W", "W", "W", "W", "W", "W", "W", "W", "C", "C", "C", "C", "C", "C", "C", "C", "C", "C", "C", "C", "C", "C", "C", "W", "W", "W", "W", "W", "W", "W", "W", "W", "W", "W", "W", "W", "W", "W", "C", "C", "C", "C", "C", "C", "C", "C", "C", "C", "C", "C", "C", "C", "C", "W", "W", "W", "W", "W", "W", "W", "W", "W", "W", "W", "W", "W", "W", "W", "C", "C", "C", "C", "C", "C", "C", "C", "C", "C", "C", "C", "C", "C", "C", "Ca", "Ca", "Ca", "Ca", "Ca", "Ca", "Ca", "Ca", "Ca", "Ca", "Ca", "Ca", "Ca", "Ca", "Ca", "Ca", "Ca", "Ca", "Ca", "Ca", "Ca", "Ca", "Ca", "Ca", "Ca", "Ca", "Ca", "Ca"], "positions_angstrom": [[-8.729, -5.02, 12.292], [-7.292, -2.504, 12.242], [-7.287, -12.59, 12.244], [-8.688, -10.05, 12.258], [-7.252, -7.572, 12.262], [-5.818, -5.054, 12.305], [-4.352, -2.508, 12.318], [-4.364, -12.571, 12.302], [-5.82, -10.071, 12.278], [-4.353, -7.536, 12.245], [-2.902, -5.032, 12.214], [-1.459, -2.543, 12.252], [-1.443, -12.584, 12.286], [-2.923, -10.068, 12.289], [-1.46, -7.554, 12.308], [-8.725, -6.712, 10.939], [-7.264, -4.203, 10.929], [-5.805, -1.69, 10.919], [-8.73, -11.738, 10.91], [-7.255, -9.23, 10.897], [-5.815, -6.706, 10.911], [-4.379, -4.183, 10.931], [-2.913, -1.67, 10.933], [-5.814, -11.75, 10.92], [-4.362, -9.232, 10.916], [-2.895, -6.723, 10.901], [-1.443, -4.198, 10.894], [-8.734, -1.666, 10.908], [-2.904, -11.75, 10.931], [-1.458, -9.232, 10.935], [-8.718, -5.037, 9.467], [-7.266, -2.519, 9.462], [-5.812, -0.0, 9.462], [-8.723, -10.068, 9.462], [-7.268, -7.549, 9.464], [-5.816, -5.032, 9.471], [-4.362, -2.516, 9.473], [-2.908, -0.0, 9.472], [-5.811, -10.07, 9.462], [-4.36, -7.553, 9.459], [-2.908, -5.034, 9.456], [-1.456, -2.513, 9.461], [-0.004, 0.003, 9.465], [-2.906, -10.069, 9.47], [-1.452, -7.553, 9.47], [-8.72, -6.713, 8.089], [-7.267, -4.196, 8.089], [-5.813, -1.678, 8.089], [-8.72, -11.747, 8.089], [-7.267, -9.23, 8.089], [-5.813, -6.713, 8.089], [-4.36, -4.196, 8.089], [-2.907, -1.678, 8.089], [-5.813, -11.747, 8.089], [-4.36, -9.23, 8.089], [-2.907, -6.713, 8.089], [-1.453, -4.196, 8.089], [-8.72, -1.678, 8.089], [-2.907, -11.747, 8.089], [-1.453, -9.23, 8.089], [-8.723, -5.033, 6.59], [-7.27, -2.516, 6.59], [-7.27, -12.585, 6.59], [-8.723, -10.068, 6.59], [-7.27, -7.551, 6.59], [-5.817, -5.033, 6.59], [-4.363, -2.516, 6.59], [-4.363, -12.585, 6.59], [-5.817, -10.068, 6.59], [-4.363, -7.551, 6.59], [-2.91, -5.033, 6.59], [-1.457, -2.516, 6.59], [-1.457, -12.585, 6.59], [-2.91, -10.068, 6.59], [-1.457, -7.551, 6.59], [-8.727, -6.712, 5.5], [-7.273, -4.195, 5.5], [-5.82, -1.677, 5.5], [-8.727, -11.746, 5.5], [-7.273, -9.229, 5.5], [-5.82, -6.712, 5.5], [-4.367, -4.195, 5.5], [-2.913, -1.677, 5.5], [-5.82, -11.746, 5.5], [-4.367, -9.229, 5.5], [-2.913, -6.712, 5.5], [-1.46, -4.195, 5.5], [-8.727, -1.677, 5.5], [-2.913, -11.746, 5.5], [-1.46, -9.229, 5.5], [-10.128, -1.297, 15.093], [-11.766, -4.936, 15.125], [-13.446, -8.583, 15.119], [-15.121, -12.135, 15.138], [-15.258, -3.151, 15.107], [-8.238, -6.724, 15.135], [-9.931, -10.344, 15.103], [-7.533, -0.43, 18.013], [-9.18, -4.024, 17.998], [-10.847, -7.62, 17.997], [-12.516, -11.215, 17.994], [-12.707, -2.227, 17.997], [-14.366, -5.81, 18.004], [-16.042, -9.418, 18.011], [-10.121, -1.317, 20.788], [-11.782, -4.914, 20.788], [-13.443, -8.51, 20.788], [-15.104, -12.106, 20.788], [-15.312, -3.116, 20.788], [-8.253, -6.712, 20.788], [-9.914, -10.308, 20.788], [-7.526, -0.418, 23.562], [-9.187, -4.014, 23.562], [-10.848, -7.611, 23.562], [-12.509, -11.207, 23.562], [-12.717, -2.216, 23.562], [-14.378, -5.812, 23.562], [-16.039, -9.409, 23.562]]}, "work_of_adhesion_is_capped": "The calculated work to part is larger than the metal's own work of cohesion, so the work of adhesion is the latter. The work to part is the interface's, and a margin of under about 0.1 J/m² doesn't settle which would break first.", "run_times": ["search of a film's placings with PET-MAD (118 atoms): 46 s on 16 vCPUs (AMD EPYC).", "r²SCAN+rVV10 relaxation of a slab, 5 runs (28 to 118 atoms): 19 to 229 s each on 16 vCPUs (AMD EPYC, Intel Xeon)."]}